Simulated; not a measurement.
{"formula": "Co3S8", "space_group": "R-3", "property": "Bader charges", "method": {"name": "r²SCAN, with Bader's analysis of the density", "program": "our DFT code", "known_error": "In our tests on over 100 crystals, our DFT code's and VASP's mean charges of an element differed by 0.01 e in the median, and by about 0.3 e at most, in perchlorates, where our DFT code's match a calculation with all the electrons."}, "notes": ["A Bader charge is not an oxidation state: in a salt it's usually smaller, and in an alloy it also counts how the atoms share the space.", "Our own script averages the atoms' charges, and gives any maximum of the density on a bond between two like atoms of a non-metal or metalloid to those atoms.", "Electrons between the atoms, as in an electride, count as an atom's unless the density has a maximum there.", "The remaining notes are on the crystal's structure and ground state.", "Without a U, r²SCAN can turn an insulating sulfide or selenide with moments into a metal, as r²SCAN did GaV₄S₈ in our tests, though most such metals had no gap in HSE06 either.", "r²SCAN can give a metal moments that are too large, or that the real one lacks, and can choose the wrong order."], "values": {"mean_charges_e": {"Co": 0.75, "S": -0.28}, "mean_basin_volumes_Å3": {"Co": 9.4, "S": 17.1}}, "structure": {"cell": {"a": 7.789, "c": 9.412}, "sites": [["Co", "9d", 0.5, 0, 0.5], ["S", "6c", 0, 0, 0.1138], ["S", "18f", 0.021, 0.2656, 0.3683]], "relaxed_in": "r²SCAN", "starting_structure": "a calculated one, made by putting other elements into a structure from the Materials Project or the Crystallography Open Database and relaxing it with the learned potential PET-OMat"}, "ground_state": {"method": "r²SCAN", "program": "our DFT code", "energy_above_hull_meV_per_atom": 14, "magnetic_order": "ferromagnetic"}, "run_times": {"this_property": ["Our DFT code, r²SCAN single point with Bader charges (11 atoms, 648 k-points, spin-polarised): 31 s on 16 vCPUs (AMD EPYC)."]}}